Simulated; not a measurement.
{"formula": "BeSe", "space_group": "P-3m1", "property": "one free layer's structure and bands, and the energy to peel it off the crystal", "method": {"name": "r²SCAN+rVV10, with HSE06 for the gap that is marked so", "program": "dft", "known_error": "In our tests its exfoliation energies lay within the wide scatter of measurements for three crystals and 35% under the one measurement for a fourth, the gaps of 11 monolayers were on average a fifth narrower than tunnelling spectra give on a substrate (which itself narrows them), and the ionisation energies of three dichalcogenides were within 0.15 eV of the usual values on a substrate, so that with the narrow gaps their affinities came out 0.4 to 0.6 eV too large, while wide-gap BN's ionisation energy was 1.5 eV too small. Those tests were all without HSE06."}, "notes": ["The layer's values leave out spin–orbit coupling.", "The shortest contact between the crystal's layers is Se–Se.", "The layer was relaxed with about 14 Å of vacuum between its images, keeping its symmetry, and wasn't tested for distortions or unstable vibrations. Its cell is converged to about 0.3% by its stress, with any steps made between relaxations in fixed cells.", "The space group and the ground state are the bulk crystal's, as are the sizes of the errors in the later notes, though their warnings about the method hold for the layer too.", "The remaining notes are on the crystal's structure and ground state.", "The gap in r²SCAN+rVV10 is typically 20 to 30% too narrow, by our tests."], "caution": "Some of these results are doubtful; see the notes after them.", "structure": {"free_layer": {"layer_group_in_its_standard_setting": "p-3m1", "cell": {"a": 3.644, "b": 3.644, "gamma": 120.0}, "columns": ["element", "x", "y", "height_Å"], "atoms": [["Be", 0.6667, 0.3333, -0.795], ["Be", 0.3333, 0.6667, 0.795], ["Se", 0.3333, 0.6667, -1.518], ["Se", 0.6667, 0.3333, 1.518]], "relaxed_in": "r²SCAN+rVV10"}, "bulk_crystal": {"cell": {"a": 3.644, "c": 6.414}, "sites": [["Be", "2d", "1/3", "2/3", 0.124], ["Se", "2d", "1/3", "2/3", 0.7634]], "relaxed_in": "r²SCAN+rVV10", "starting_structure": "a calculated one from the Alexandria database"}}, "values": {"exfoliation_energy_meV_per_Å2": 15.7, "exfoliation_energy_meV_per_atom": 45, "layer_band_gap_eV": 3.58, "layer_gap_is_direct": false, "layer_least_direct_gap_eV": 4.81, "layer_valence_top_at": "Γ", "layer_conduction_bottom_at": "M", "layer_band_gap_hse06_eV": 3.96, "layer_ionisation_energy_eV": 6.05, "layer_electron_affinity_eV": 2.48, "layer_magnetic_order": "none", "layer_thickness_between_outermost_nuclei_Å": 3.04, "layer_strain_when_freed_percent": 0.0, "layer_spacing_in_the_crystal_Å": 6.41, "shortest_contact_between_layers_Å": 3.98}, "ground_state": {"method": "r²SCAN+rVV10", "program": "dft", "energy_above_hull_meV_per_atom": 110, "magnetic_order": "none"}, "notes_on_the_results": {"notes": ["Where the edges lie is less sure than the gap, since other valleys may come close.", "In HSE06, by the DFT code, at the same positions and without spin–orbit coupling, the layer's gap is 3.96 eV, indirect by 1.31 eV. The crystal's gap in HSE06 is 3.79 eV.", "The remaining notes are on the crystal's structure and ground state.", "The crystal's relaxation began in space group C2/m with 4 atoms in the primitive cell, and ended within 0.03 Å of the higher symmetry of space group P-3m1.", "The crystal lies 110 meV per atom above another structure of this formula, one from the Materials Project in space group F-43m."]}, "run_times": {"this_property": ["r²SCAN+rVV10 single point, 6 runs (4 atoms): from 5 s to 7 s (both of those: 245 k-points) on 4 vCPUs (AMD EPYC), summing to 35 s.", "r²SCAN+rVV10 relaxation in a fixed cell, 2 runs (4 atoms, 49 k-points, cell with vacuum): 6 s (2 steps) and 7 s (4 steps) on 4 vCPUs (AMD EPYC).", "r²SCAN+rVV10 single point with band energies, 2 runs (4 atoms, 49 k-points, cell with vacuum): 7 s (bands at 17 k-points) and 8 s (bands at 39 k-points) on 4 vCPUs (AMD EPYC).", "HSE06 single point with band energies, 2 runs (4 atoms): 7 s (36 k-points, bands at 1 k-point, cell with vacuum) and 8 s (75 k-points, bands at 6 k-points) on 16 vCPUs (AMD EPYC).", "Together these used 8.2 vCPU-minutes."]}}